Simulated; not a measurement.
{"formula": "CuSiF6·4H2O", "space_group": "P2_1/c", "property": "magnetic ground state among collinear orders", "method": {"name": "r²SCAN+U+rVV10 (U = 3 eV on Cu)", "program": "dft", "known_error": "It can choose the wrong order, or give one to a crystal that really has none, and on three antiferromagnets of divalent Cu in our tests, r²SCAN with a U made the strongest coupling 1.3 to 1.9 times the measured one. Its competing phases and elements may have used any of our builds. Put on one zero, their energies agreed within 0.13 meV per atom in nine of ten, but about one magnetic run in fifty ended in another state."}, "notes": ["The moments are spins alone, and a site's is that within a sphere whose radius is about 0.4 of its atom's shortest bond.", "This is the lowest state found from nine collinear starts.", "In our tests on five chlorides and bromides, the gap in r²SCAN with a U was up to 1.5 eV too narrow. We have tested no fluoride, whose gap may be several eV too narrow."], "caution": "Some of these results are doubtful; see the notes after them.", "values": {"magnetic_order": "ferromagnetic", "kind_of_order_is_decided_in_this_method": false, "net_moment_μB_per_formula_unit": 1.0, "magnetisation_T": 0.07, "site_moments_μB": {"Cu": 0.78}}, "structure": {"cell": {"a": 5.165, "b": 9.455, "c": 7.144, "beta": 106.01}, "sites": [["Cu", "2a", 0, 0, 0], ["H", "4e", 0.2477, 0.1223, 0.7836], ["H", "4e", 0.2183, 0.6432, 0.2846], ["H", "4e", 0.2169, 0.7329, 0.466], ["H", "4e", 0.2441, 0.2227, 0.956], ["Si", "2d", 0.5, 0, 0.5], ["O", "4e", 0.1102, 0.6644, 0.374], ["O", "4e", 0.259, 0.1234, 0.9224], ["F", "4e", 0.2469, 0.1024, 0.5375], ["F", "4e", 0.2959, 0.5609, 0.7914], ["F", "4e", 0.4031, 0.6368, 0.1219]], "relaxed_in": "r²SCAN+U+rVV10 (U = 3 eV on Cu)", "starting_structure": "a measured one from the Crystallography Open Database"}, "ground_state": {"method": "r²SCAN+U+rVV10", "program": "dft", "energy_above_hull_meV_per_atom": 0}, "notes_on_the_results": {"notes": ["The lowest orders that were compared lie within 1 meV per magnetic atom of each other, so in this method the crystal would order only below about 10 K, if at all, unless other pairs of spins couple more strongly.", "Its volume ends 6% smaller than in the measured structure from which it began. The calculation leaves out thermal and zero-point expansion.", "The magnetic order is undecided, since the lowest states are too close to rank with confidence. One of them has opposed spins and no net moment, and the values are for another.", "The electrons with a U may settle in several states, and this is the lowest that a search found in this cell."]}}